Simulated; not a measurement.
{"formula": "PdPtSi2", "space_group": "P2_1/m", "property": "optical response and colour of a metal", "method": {"name": "r²SCAN", "program": "dft", "known_error": "In our tests on 21 metals, its reflectance near 633 nm missed the measured one by 4 percentage points in the median, but by 19 to 28 in copper, TiN and AuAl₂, and in an earlier test by 38 in VN."}, "notes": ["The spectrum is that of independent particles, without local fields or spin–orbit coupling. The free electrons' damping isn't calculated, but taken as 0.1 eV. The transitions between bands are smeared by 0.1 eV, and their lifetimes, which would smooth peaks and dips, are left out.", "A reflectance is a flat surface's at normal incidence, and the colour is that of its mirror reflection in daylight. They and ε are means over polarisations. The film is free-standing and has that mean ε, and the sunlight is AM1.5G. The sphere is far smaller than the wavelength, and a value for a range is a mean over photon energy.", "The lowest plasmon is taken as the first energy at which ε₁ rises through zero with an ε₂ under 2, or under 5 if that zero is sharp. The strongest peak of energy loss can lie far higher. Over 8 eV ε₁ often grazes zero, so the plasmon can be many eV wide, and another zero could have counted. Its energy hasn't been tested against measurement."], "structure": {"cell": {"a": 5.581, "b": 3.557, "c": 6.019, "beta": 89.82}, "sites": [["Pd", "2e", 0.0013, 0.25, 0.1906], ["Pt", "2e", 0.5005, 0.25, 0.3045], ["Si", "2e", 0.3239, 0.25, 0.9202], ["Si", "2e", 0.8192, 0.25, 0.578]], "relaxed_in": "r²SCAN", "starting_structure": "a guess, made by putting other elements into another crystal's structure, and relaxing or resizing it with learned potentials"}, "values": {"unscreened_plasma_energy_of_free_electrons_eV": 4.98, "least_unscreened_plasma_energy_over_polarisations_eV": 4.34, "polarisation_of_plasmon_and_onset": "in the direction in which the crystal conducts best", "lowest_plasmon_eV": 20.06, "interband_onset_eV": null, "reflectance_percent": {"450 nm": 48, "550 nm": 43, "633 nm": 44, "650 nm": 44}, "permittivity_at_633_nm": {"ε1": 6.0, "ε2": 15}, "interband_ε2": {"0.5 eV": 34, "0.75 eV": 21, "1 eV": 14, "1.25 eV": 12, "1.5 eV": 13, "2 eV": 15, "3 eV": 15, "5 eV": 10}, "colour_CIELAB": {"L*": 72, "a*": 1, "b*": -3, "C*": 4}, "sunlight_absorbed_by_an_opaque_piece_percent": 48, "daylight_through_a_10_nm_film_percent": 29, "width_of_hyperbolic_range_eV": 0.0, "absorption_of_a_small_sphere_in_water_um2_per_um3": {"400 to 700 nm": 13, "700 to 1350 nm": 8.3}, "mean_interband_ε2_from_800_to_2500_nm": 17}, "ground_state": {"method": "r²SCAN", "program": "dft", "energy_above_hull_meV_per_atom": 0, "magnetic_order": "none"}, "notes_on_the_results": {"notes": ["The free electrons' plasma energy is 4.98 eV (5.4 along a, 5.1 along b and 4.3 along c). The plasmon is given for light polarised in the direction in which the crystal conducts best. That polarisation's ε₁ first rises through zero at 1.32 eV, but with an ε₂ of 9.3 that is too damped to count as a plasmon. The lowest zero that is sharp, or has little loss, is the plasmon at 20.06 eV.", "Up to 8 eV, the mean ε₂ of the transitions between bands has a local peak of 17 at 2.7 eV. For light polarised in the direction in which the crystal conducts best, the ε₂ of the transitions between bands is already over 1 at 0.3 eV, the lowest energy that is looked at, so no onset is given. A clear window, in which it stays under 1 just above the plasmon, is looked for only where the plasmon lies under 5 eV.", "At 633 nm, depending on the polarisation, the reflectance runs from 42 to 46%, a contrast of 4 points.", "Between 0.5 and 5 eV, a small sphere of it in water absorbs with its most prominent peak at 1.26 eV, where its cross-section for each volume is 10 μm² per μm³ and ε is −2.1 + 9.3i for the polarisation that absorbs most. By 5 eV that cross-section has risen further, to 47. The sphere's plasmon needs ε₁ near −3.5 and a small ε₂.", "From 5.49 eV to 6.72 eV, ε₁ is negative for one polarisation and positive for another, and that is the widest of several such stretches. But to count as hyperbolic it has to be larger in size than ε₂ in both, and no such range is 0.05 eV wide. Within that stretch it comes nearest at 6.04 eV, where ε is −1.5 + 8.6i at 17° from c and 1.0 + 7.3i along b."]}, "run_times": {"this_property": ["r²SCAN single point with independent-particle optics (8 atoms, 480 k-points, 120-point k-mesh for the optics, 103 bands, k·p interpolation between the k-points): 84 s on 4 vCPUs (AMD EPYC)."]}}